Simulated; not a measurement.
{"formula": "CuGaOS", "space_group": "P2_1/c", "property": "point defect", "of": {"defect": "S vacancy"}, "method": {"name": "HSE06 supercell at one k-point, with the atoms held where r²SCAN left them after a search in PBEsol, and corrected for its size", "program": "VASP 6.6.1, with our DFT code for the band gap and the permittivities, and pydefect 0.10.1 for the correction", "known_error": "Seven anion vacancies' levels were 0.5 eV from measured ones on average."}, "notes": ["Charges from +2 to 0 were calculated, in a supercell of 64 atoms whose images lie 10.5 Å apart. There, at one mean-value k-point, away from Γ, VASP relaxed five defect structures with PBEsol, and then, with r²SCAN, the best at each charge that the defect held. A relaxation stops, often at its first step in the second functional, once it is predicted to gain under 4 meV more in the first or 8 meV in the second, and that gain is counted. One that runs out of steps may have up to 50 meV left. The size correction (after Kumagai and Oba) uses a static permittivity of 8.4 to 11.0 by axis, from our DFT code's perturbation theory with r²SCAN. That functional gives this crystal a direct gap of only 0.44 eV, so the permittivity is a rough one, from a coarse k-mesh that avoids the points of high symmetry.", "VASP then ran HSE06 on one of the defect's structures and on the perfect cell, with the atoms held. Those are the states that were stable in r²SCAN or might become so, and the hybrid hasn't tested any other charge. The valence-band top is the perfect cell's highest level, moved by r²SCAN's step from its k-point to the true top, and the gap of 1.3 eV is HSE06's by our DFT code.", "The remaining notes are on the crystal's structure and ground state.", "r²SCAN puts Cu's and Ag's filled d levels too high, so such a compound's gap is typically 0.6 to 1.1 eV too narrow, and can close."], "caution": "Some of these results are doubtful; see the notes after them.", "values": {"host_band_gap_eV": 1.34, "stable_charges": [0], "further_charges_may_be_stable": true, "transition_levels": []}, "structure": {"cell": {"a": 8.685, "b": 5.255, "c": 5.884, "beta": 86.36}, "sites": [["Cu", "4e", 0.0231, 0.2452, 0.4938], ["Ga", "4e", 0.3911, 0.0846, 0.6725], ["O", "4e", 0.468, 0.1907, 0.3785], ["S", "4e", 0.1461, 0.5139, 0.2384]], "relaxed_in": "r²SCAN", "starting_structure": "a calculated one from the Open Quantum Materials Database"}, "ground_state": {"method": "r²SCAN", "program": "our DFT code", "energy_above_hull_meV_per_atom": 90, "magnetic_order": "none"}, "notes_on_the_results": {"notes": ["The defect is neutral at every Fermi level, with no level found in the gap. No positive state was found to be stable in the gap. No negative state was found to be stable in the gap.", "Counting from the valence-band top, the study from r²SCAN's energies, in the same gap, has no level in the gap.", "At a charge of 0, its nearest Ga (at first 2.20 Å away) moves about 0.3 Å inwards, and its 4 nearest Cu (at first 2.28 to 2.44 Å away) move by up to 0.1 Å outwards and 0.8 Å inwards.", "No run was made at a negative charge, since the search stops where PBEsol shows no level of the defect's own for more electrons, so such a state isn't ruled out."]}, "run_times": {"this_property": ["Our DFT code, r²SCAN single point (16 atoms, 36 k-points): 6 s on 4 vCPUs (AMD EPYC 9R45).", "Our DFT code, HSE06 single point (16 atoms, 75 k-points): 1.7 min on 16 vCPUs (Intel Xeon).", "Our DFT code, r²SCAN single point with band energies (16 atoms, 80 k-points, bands at 4 k-points): 20 s on 4 vCPUs (Intel Xeon).", "Our DFT code, r²SCAN DFPT permittivity and Born charges with their ground state (16 atoms, 32 k-points): 90 s on 16 vCPUs (AMD EPYC).", "Our DFT code, r²SCAN DFPT Γ-point phonons with their ground state (16 atoms, 32 k-points): 19 min on 16 vCPUs (Intel Xeon).", "pydefect, finite-size charge corrections, 3 runs: 2 to 4 s each on 4 vCPUs (Intel Xeon), summing to 8 s.", "Its runs, timed or not, include those on the perfect crystal, and the semilocal search for the defect's structures."]}}